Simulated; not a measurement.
{"formula": "AgZn3InS5", "space_group": "P1", "property": "point defect", "of": {"defect": "interstitial H"}, "method": {"name": "r²SCAN supercell at one k-point, searched from several starting structures in PBEsol, corrected for its size, and set against HSE06's band edges", "program": "VASP 6.6.1, with our DFT code for the band edges and the permittivity, and pydefect 0.10.1 for the correction", "known_error": "Hydrogen's levels were 0.07 eV from measured ones on average in eight semiconductors; formation energies were 0.5 eV off for Schottky and Frenkel pairs, nearly all in halides, and a like calculation of neutral oxygen vacancies was 0.8 eV off."}, "notes": ["Charges from +1 to −1 were calculated, in a supercell of 80 atoms whose images lie 12.2 Å apart. There, at one mean-value k-point, away from Γ, VASP relaxed twelve defect structures with PBEsol, and then, with r²SCAN, the best at each charge that the defect held. A relaxation stops, often at its first step in the second functional, once it is predicted to gain under 4 meV more in the first or 8 meV in the second, and that gain is counted. One that runs out of steps may have up to 50 meV left. The size correction (after Kumagai and Oba) uses a static permittivity of 8.7 to 9.1 by axis.", "H₂ is taken as no richer than at 1000 K and 1 bar, and all else is at 0 K. Steam and hydrogen's other gaseous compounds are counted only as solids at 0 K, so in a crystal that hydrogen reduces easily the true formation energy is higher.", "Only its likeliest places were calculated, so a lower one may have been missed. Only the nearest neighbours are listed, so longer bonds may be left out. HSE06 often makes so wide a gap too narrow, by a few tenths of an eV or, in the widest, by over 2 eV, so levels may lie further from one edge or both than is given, and one just inside the true gap may be missed. The edges' error also passes into the formation energies of charged states, and of those with a shallow or localised carrier.", "The remaining notes are on the crystal's structure and ground state.", "r²SCAN puts Cu's and Ag's filled d levels too high, so such a compound's gap is typically 0.6 to 1.1 eV too narrow, and can close."], "values": {"host_band_gap_eV": 2.41, "stable_charges": [1, -1], "transition_levels": [{"charges": "+1/-1", "above_valence_band_eV": 1.94, "below_conduction_band_eV": 0.47}], "formation_energy_with_fermi_level_at_valence_band_top_eV": {"+1": 0.0, "-1": 3.88}, "formation_energy_with_fermi_level_in_mid_gap_eV": 1.2, "growth_for_these_energies": {"favours_the_defect": "most", "chemical_potentials_from_elements_at_0_K_eV": {"H": -0.71}, "in_equilibrium_with": ["H₂ gas at 1000 K and 1 bar"]}}, "structure": {"cell": {"a": 6.433, "b": 6.788, "c": 10.397, "alpha": 70.84, "beta": 89.95, "gamma": 89.91}, "sites": [["Ag", "1a", 0, 0, 0], ["Ag", "1a", 0.498, 0.5224, 0.6046], ["Zn", "1a", 0.0013, 0.1942, 0.5921], ["Zn", "1a", 0.4951, 0.9396, 0.7926], ["Zn", "1a", 0.4966, 0.3366, 0.0077], ["Zn", "1a", 0.496, 0.1272, 0.4069], ["Zn", "1a", 0.9893, 0.3921, 0.2111], ["Zn", "1a", 0.9945, 0.8012, 0.4052], ["In", "1a", 0.4966, 0.7371, 0.1987], ["In", "1a", 0.9962, 0.603, 0.803], ["S", "1a", 0.3585, 0.8151, 0.3969], ["S", "1a", 0.3602, 0.1768, 0.5982], ["S", "1a", 0.3605, 0.3867, 0.2072], ["S", "1a", 0.3802, 0.6019, 0.8181], ["S", "1a", 0.3932, 0.0177, 0.9891], ["S", "1a", 0.8579, 0.9498, 0.785], ["S", "1a", 0.8591, 0.3456, 0.0143], ["S", "1a", 0.8622, 0.1266, 0.4004], ["S", "1a", 0.8807, 0.7168, 0.2165], ["S", "1a", 0.8926, 0.5239, 0.596]], "relaxed_in": "r²SCAN", "starting_structure": "a calculated one from the Materials Project"}, "ground_state": {"method": "r²SCAN", "program": "our DFT code", "energy_above_hull_meV_per_atom": 15, "magnetic_order": "none"}, "notes_on_the_results": {"notes": ["Aligned by the mean electrostatic potential, HSE06's valence-band top lies 0.48 eV below r²SCAN's, and its conduction-band bottom 0.19 eV above r²SCAN's, whose gap is 1.74 eV with the supercell's settings. Unless it is said below, a deep level stays put while those edges move, so its depth changes by that edge's shift.", "The level (+1/−1) takes more than one electron at once (negative U), and there the charge 0 lies 0.43 eV higher by a hydrogen-like estimate.", "At a charge of +1, it has 1 S at 1.37 Å, and one Ag atom has moved 0.7 Å away from it. At a charge of −1, it has 1 Zn at 1.84 Å and 1 In at 1.85 Å."]}, "run_times": {"this_property": ["Our DFT code, r²SCAN single point (20 atoms, 24 k-points): 15 s on 4 vCPUs (AMD EPYC).", "Our DFT code, HSE06 single point (20 atoms, 24 k-points): 79 s on 32 vCPUs (AMD EPYC).", "Our DFT code, r²SCAN single point with band energies (20 atoms, 54 k-points, bands at 4 k-points): 31 s on 4 vCPUs (AMD EPYC).", "Our DFT code, r²SCAN DFPT Γ-point phonons, permittivity and Born charges with their ground state (20 atoms, 36 k-points, further k-points of its own for the field's response): 11 s on one H100 GPU.", "pydefect, finite-size charge corrections, 18 runs: 2 to 3 s each on 4 vCPUs (AMD EPYC), summing to 37 s.", "Its runs, timed or not, include those on the perfect crystal, and any on an element, but not those behind its hull of competing phases."]}}